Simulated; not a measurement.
{"formula": "CaTi2O5", "space_group": "Pbam", "property": "point defect", "of": {"defect": "Ca on Ti's site", "site": ["Ti", "4h", 0.1152, 0.6424, 0.5]}, "method": {"name": "r²SCAN supercell at one k-point, searched from several starting structures in PBEsol, relaxed in VASP, given its energies by single points in our DFT code, corrected for its size, and set against HSE06's band edges", "program": "VASP 6.6.1 for the supercells' structures, with our DFT code for their energies, our DFT code for the band edges and the permittivity, and pydefect 0.10.1 for the correction", "known_error": "This sort of defect wasn't checked systematically, but donors' levels deeper than 0.1 eV were 0.4 eV from measured ones on average, and anion vacancies' 0.6 eV, and localised holes were up to 0.8 eV too deep; formation energies were 0.5 eV off for Schottky and Frenkel pairs, nearly all in halides, and a like calculation of neutral oxygen vacancies was 0.8 eV off. All those tests but the oxygen vacancies' had VASP's energies for the supercells, and not our DFT code's. The cells weren't relaxed again in our DFT code, which would usually change the energies only slightly. A capture's relaxation and emission peak are more sensitive to that."}, "notes": ["The remaining notes are on the crystal's structure and ground state.", "In a wide-gap oxide of Ti, V, Nb, Ta, Mo or W, the gap in r²SCAN is typically 0 to 15% below the measured edge of absorption, by our tests."], "caution": "Some of these results are doubtful; see the notes after them.", "structure": {"cell": {"a": 7.559, "b": 8.531, "c": 5.854}, "sites": [["Ca", "4g", 0.1362, 0.3353, 0], ["Ti", "4e", 0, 0, 0.2407], ["Ti", "4h", 0.1152, 0.6424, 0.5], ["O", "4f", 0, 0.5, 0.2871], ["O", "4g", 0.1566, 0.0564, 0], ["O", "4h", 0.1585, 0.0742, 0.5], ["O", "8i", 0.1046, 0.7946, 0.2606]], "relaxed_in": "r²SCAN", "starting_structure": "a guess, made by putting other elements into another crystal's structure, and relaxing or resizing it with learned potentials"}, "values": {"host_band_gap_eV": 4.29, "stable_charges": null, "transition_levels": [{"charges": "+4/+3", "above_valence_band_eV": 0.5, "below_conduction_band_eV": 3.79}, {"charges": "+3/+2", "above_valence_band_eV": null, "below_conduction_band_eV": null}, {"charges": "+2/-1", "above_valence_band_eV": null, "below_conduction_band_eV": null}, {"charges": "-1/-2", "above_valence_band_eV": 1.39, "below_conduction_band_eV": 2.9, "kind": "hole localised at the defect"}], "formation_energy_with_fermi_level_at_valence_band_top_eV": {"+4": null, "+3": null, "+2": null, "+1": 3.43, "0": 4.59, "-1": 5.62, "-2": 7.02}, "formation_energy_with_fermi_level_in_mid_gap_eV": 2.72, "growth_for_these_energies": {"favours_the_defect": "most", "chemical_potentials_from_elements_at_0_K_eV": {"Ca": -6.1, "Ti": -7.83}, "in_equilibrium_with": ["O₂ gas at 1000 K and 1 bar", "solid CaTiO₃ from the Materials Project"]}, "opposite_growth": {"chemical_potentials_from_elements_at_0_K_eV": {"Ca": -2.98, "Ti": -1.58}, "in_equilibrium_with": ["solid CaTiO₃ from the Materials Project", "solid Ti₄O₇ from the Materials Project"], "adds_to_formation_energy_eV": 3.13}, "unpaired_electrons": {"+4": null, "+3": null, "-1": 1, "-2": 0}, "capture_of_a_carrier": {"charge_before": -1, "captures": "electron", "zero_phonon_line_eV": 2.9, "relaxation_energy_eV": 1.32, "mean_phonon_energy_meV": 63, "huang_rhys_factor": 21.1, "classical_barrier_to_nonradiative_capture_eV": 0.47, "emission_peak_if_radiative_eV": 1.58, "emission_width_at_300_K_eV": 0.74}}, "ground_state": {"method": "r²SCAN", "program": "our DFT code", "energy_above_hull_meV_per_atom": 0, "magnetic_order": "none"}, "notes_on_the_results": {"notes": ["Charges from +4 to −2 were calculated, in a supercell of 64 atoms whose images lie 9.6 Å apart. There, at one mean-value k-point, away from Γ, VASP relaxed 29 defect structures with PBEsol, and then, with r²SCAN, the best at each charge that the defect held. A relaxation stops, often at its first step in the second functional, once it is predicted to gain under 4 meV more in the first or 8 meV in the second, and that gain is counted. One that runs out of steps may have up to 50 meV left. The size correction (after Kumagai and Oba) uses a static permittivity of 15 to 44 by axis. Of two sites it is on the one that is lowest at a charge of −2, by 0.19 eV in PBEsol. Its other charges were started only there, and on another site its levels may differ.", "Aligned by the mean electrostatic potential, HSE06's valence-band top lies 0.66 eV below r²SCAN's, and its conduction-band bottom 0.56 eV above r²SCAN's, whose gap is 3.07 eV with the supercell's settings. Unless it is said below, a deep level stays put while those edges move, so its depth changes by that edge's shift.", "The formation energies and levels are from single points in our DFT code with r²SCAN, at the same k-point, on the structures that VASP relaxed: the perfect cell's and the defect's at charges of +4, +3, +2, +1, 0 and −2, and also as the trapped hole distorts it. The elements' energies are our DFT code's too, as the chemical potentials are. The structures, the spins, the orbitals that decide which states count and the relaxation that follows a capture are VASP's. So are r²SCAN's own gap and band edges above, and the energy by which the perfect crystal traps a carrier, which therefore compares only roughly with the energies here.", "The level (+2/−1) isn't given: a further electron may well be held like the one before it, but this method can't show how deeply. At the level (−1/−2) the hole is localised on a pair of O that were 2.58 Å apart. Its energy is taken from the orbital that it empties, in the distorted cell with that orbital filled, since r²SCAN would spread it out, and moves with the valence-band top from r²SCAN to HSE06.", "At a charge of −2, it has 5 O at 2.15 to 2.22 Å, where Ti had 5 O at 1.81 to 1.95 Å. At a charge of +3, with one unpaired electron and 76% of the atoms' spin on two O, it has 6 O at 2.13 to 2.39 Å, where Ti had 5 O at 1.81 to 1.95 Å, and lies 0.6 Å off the site, and one O atom has moved 2.1 Å off its site, and two O have formed a bond of 1.36 Å. At a charge of +4, with two unpaired electrons and 80% of the atoms' spin on four O, it has 6 O at 2.12 to 2.57 Å, where Ti had 5 O at 1.81 to 1.95 Å, and lies 0.6 Å off the site, and one O atom has moved 2.2 Å off its site, and two O have formed a bond of 1.36 Å. At a charge of −1 the defect has the localised hole. It is shared by two O, which close from 2.58 to 2.29 Å and hold 51% and 29% of its orbital.", "At a charge of 0 it or the atoms near it can rearrange, but the best such structure that was found misses being stable by 0.16 eV where it comes nearest: it has 6 O at 2.17 to 2.44 Å, where Ti had 5 O at 1.81 to 1.95 Å, and lies 0.5 Å off the site, and one O atom has moved 2.1 Å off its site, and two O have formed a bond of 1.49 Å.", "At a charge of −1 the defect can capture an electron from the conduction-band bottom, which frees 2.90 eV. The atoms then move, by 2.3 amu^½ Å in mass-weighted distance, and give 1.32 eV to phonons, so the emission peaks at 1.58 eV. Of that relaxation, 0.40 eV is the correction for the cell's size, mostly for the ions' polarisation beyond it. The motion and its forces are only those within the cell. By the forces that set off that motion, the phonons' mean energy is 63 meV, and so the Huang–Rhys factor is 21. That makes the band 0.68 eV wide at half its height in the cold, and 0.74 eV at 300 K. The two states' parabolas cross 0.47 eV up, which is the classical barrier to capture without light. Any error in HSE06's gap passes into these energies. Stiff modes rule the phonons' mean energy, so the Huang–Rhys factor is a lower bound. The electron is taken from its band's edge, though by this method it first traps itself in this crystal, by 0.43 eV, which would lower the zero-phonon line by as much. In our tests in GaN, this method's emission peaks were 0.15 to 0.9 eV too low.", "A state at a charge of +2 isn't counted, since this method can't put a further, loosely held hole on the same footing as the trapped first one.", "There is only a bound on the energy at a charge of +2, so the levels on either side aren't settled. By this method a hole also traps itself in the perfect crystal, by 0.72 eV, so no more than the rest of its depth binds it to the defect.", "These numbers aren't settled, and are only for information. With the Fermi level at the valence-band top, the formation energy came out at 4.91 eV or less at a charge of +2. A bound isn't a run's energy, but that of the next charge with a weakly bound carrier added.", "O₂ is taken as no richer than at 1000 K and 1 bar, and all else is at 0 K. With the Fermi level less than 0.78 eV below the conduction-band bottom its energy is below zero, so it would form until it had pushed the Fermi level back. The supercell's shape and volume were held, and the strain around this Ca reaches its images, so the formation energies may be too high or too low.", "The level (+4/+3) lies inside r²SCAN's own valence band, and would leave the gap if it moved with that edge to HSE06's. By this method, the last hole at a charge of +4 is bound hardly more deeply, if at all, than one that traps itself in the perfect crystal, which gains 0.72 eV with its self-interaction avoided. So it may belong or pass to the host, and that charge may not be stable. Each charge's spin was chosen at a k-point that splits degenerate levels, and in PBEsol unless another came close there, so a higher one may be the true one. Only the nearest neighbours are listed, so longer bonds may be left out. In such a compound of Ti, HSE06's gap may be too wide as well as too narrow, and the levels' depths err with it. The edges' error also passes into the formation energies of charged states, and of those with a shallow or localised carrier.", "With two or more holes, this defect may have a lower structure than the search found, since two O atoms can then bond, and not every pair was tried. So the values that this is likeliest to change aren't given, and the others are for the structures that were found."]}, "run_times": {"this_property": ["Our DFT code, r²SCAN single point (32 atoms, 24 k-points): 18 s on 4 vCPUs (AMD EPYC).", "Our DFT code, HSE06 single point with band energies (32 atoms, 16 k-points, bands at 4 k-points): 3.1 min on 16 vCPUs (AMD EPYC).", "Our DFT code, r²SCAN single point with band energies (32 atoms, 54 k-points, bands at 4 k-points): 24 s on 4 vCPUs (AMD EPYC).", "Our DFT code, r²SCAN DFPT Γ-point phonons, permittivity and Born charges with their ground state (32 atoms, 24 k-points, further k-points of its own for the field's response): 92 s on 16 vCPUs (AMD EPYC).", "pydefect, finite-size charge corrections, 39 runs: 2 to 3 s each on 4 vCPUs, summing to 87 s.", "Our DFT code, r²SCAN single point, 8 runs (64 atoms, 1 k-point): from 14 s to 49 s (spin-polarised, charged cell) on 4 vCPUs (Intel Xeon), summing to 3.8 min.", "Our DFT code, r²SCAN single point with band energies (32 atoms, 54 k-points, bands at 12 k-points): 58 s on 4 vCPUs (Intel Xeon).", "Its runs, timed or not, include those on the perfect crystal, and any on an element, but not those behind its hull of competing phases."]}}